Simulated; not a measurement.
{"formula": "YAg", "space_group": "Pm-3m", "property": "relaxed structure and ground state", "method": {"name": "rev-vdW-DF2", "program": "VASP 6.6.1", "in_general": "The crystal is relaxed with density functional theory in VASP, a plane-wave PAW code, using rev-vdW-DF2, a nonlocal van der Waals functional, with spin. DFT starts from a learned potential's guess (PET-MAD or PET-OMat) where that lies near the starting structure, and from the starting structure too where the guess goes far. A few collinear magnetic orders are tried wherever a moment survives, and the relaxation keeps the starting symmetry unless such an order lowers it. All this is at 0 K, for perfectly ordered crystals, without zero-point energy, spin–orbit coupling or a Hubbard U. VASP gives the energies, forces and stresses, and our own optimiser moves the atoms and the cell, with the stress corrected for the finite cutoff."}, "structure": {"cell": {"a": 3.61}, "sites": [["Y", "1a", 0, 0, 0], ["Ag", "1b", 0.5, 0.5, 0.5]], "relaxed_in": "rev-vdW-DF2", "starting_structure": "a measured one from the Crystallography Open Database", "before_relaxation": {"space_group": "Pm-3m", "cell": {"a": 3.61}, "sites": [["Y", "1a", 0, 0, 0], ["Ag", "1b", 0.5, 0.5, 0.5]]}}, "values": {"volume_Å3_per_atom": 23.52, "density_g_per_cm3": 6.95, "formation_energy_eV_per_atom": -0.376, "band_gap_eV": 0.0, "magnetic_order": "none"}, "measured": ["Measured at an unlisted temperature: a = 3.610 Å (IMD special report series 10, 303, 1964; COD 1509564). The relaxed volume is the same."], "notes_on_the_results": {"notes": ["Relaxed YAg: space group Pm-3m, 2 atoms in the primitive cell, 23.52 Å³ per atom, 6.95 g/cm³", "Neighbours: Y has 8 Ag at 3.13 Å and 6 Y at 3.61 Å. Ag has 8 Y at 3.13 Å and 6 Ag at 3.61 Å.", "Formation energy: −0.376 eV per atom, from hcp Y (space group P6_3/mmc) and fcc Ag (space group Fm-3m).", "Magnetism: no moments. No lower state came from starting with parallel or opposed spins.", "Band gap (rev-vdW-DF2): none, so it is a metal. The density of states at the Fermi level, averaged over about 0.1 eV, is 0.60 per eV per atom."]}, "run_times": {"this_calculation": ["VASP, rev-vdW-DF2 single point, 6 runs (light settings): from 12 s (2 atoms, 864 k-points) to 4.3 min (4 atoms, 432 k-points, spin-polarised) on 16 vCPUs (Intel Xeon), summing to 6.9 min.", "The learned potential PET-OMat, finite-difference Hessian to precondition DFT's relaxation, 2 runs (2 atoms): 7 to 9 s each on 4 vCPUs (AMD EPYC).", "VASP, rev-vdW-DF2 relaxation, 2 runs (2 atoms, 3 steps): 39 s (11×11×11 k-mesh) and 54 s (2,916 k-points) on 16 vCPUs (Intel Xeon).", "VASP, rev-vdW-DF2 single point with band energies (2 atoms, 11×11×11 k-mesh, bands at 118 k-points): 28 s on 16 vCPUs (AMD EPYC).", "Together these used 2.4 vCPU-hours."]}}